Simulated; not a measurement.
{"fragment": "Rh(EtCp)(chd)", "formula": "RhC13H17", "covered_by": "CO*, 12 in the cell, or 7.6 a nm²", "abbreviations": {"EtCp": "ethylcyclopentadienyl, C7H9", "chd": "1,3-cyclohexadiene, C6H8"}, "face": "Rh(111)", "about": "Part of a network of reactions for the thermal atomic layer deposition of Rh on itself. The slab was cut from the crystal at rev-vdW-DF2's lattice (a = 3.811 Å), and is 6.6 Å thick, with its lowest 50% of atoms held. In rev-vdW-DF2's tests of this slab with Cl, CO and an adatom, a finer k-mesh than the energies' moved an energy of adsorption by up to 0.01 eV (0.6%), a wider cell (where the site was the same) by 0.04 eV (2.1%), and more held layers by 0.06 eV (3.0%), where the percentages are of those energies' mean size. The clean slab has no moment in rev-vdW-DF2, but r²SCAN+rVV10 has a magnetic state that is 3 meV an atom lower, which isn't used.", "method": "Plane-wave PAW DFT in our DFT code. rev-vdW-DF2 made the structures and vibrations, from starts that learned potentials proposed, and r²SCAN+rVV10, optB88-vdW and RPBE are single points on those structures. optB88-vdW is close kin to rev-vdW-DF2, so their agreement shows little. RPBE has no dispersion, so it binds large fragments too weakly, to the slab and to each other. A star marks what is adsorbed. Energies are electronic, with no zero-point energy unless they say so. PET-MAD ran with D3 dispersion. The slab is Rh100, with its lowest 50 atoms held, in a cell of 1.57 nm² by 27.5 Å, with a dipole correction. Its k-mesh is 2×2 shifted for structures and 3×3 for energies, which are extrapolated from a Gaussian smearing of 0.2 eV. Each energy had a search for lower electronic states. rev-vdW-DF2's also tested for a magnet, and the other methods have spin only where it found one. In a bond or a structure the slab's atoms are marked (s) and the layer's (l), and z is from the slab's highest atom under the layer alone. Atoms count as bonded within 1.22 times the sum of their covalent radii plus 0.1 Å, and hollows of different stacking aren't told apart. Wavenumbers are with the slab held still, so by the reduced mass the stretch of a bond to one of its atoms is too low, by up to about half where that atom is much the lighter. The layer is held still too, so the stretch of a heavy atom's bond to one of its light atoms can be several times too low. The layer's copies are spectators, and whatever the equation names is added to them. Every structure has that same count, which stay whole on the slab but are arranged anew, and its energy is taken against the layer alone, as its own search arranged it, which needn't be the lowest way. What is added can squeeze the spectators into the rest of a small cell, which can cost more than on a wide face at this coverage. Only a metal atom that is added, bare or in a complex, may bond to spectators, and not if one of its ligands is their like. Any other bond to one counts as another species, and so as another step. Whether such a layer would form, or last at a process's temperature, isn't tested here.", "the_layer_alone_in_rev-vdW-DF2": {"copies_by_their_bonds": {"C to 3 Rh": 9, "C to 1 Rh": 3}}, "known_errors": ["Against 9 binding energies of H, O and small molecules on Ru, Rh and Ir, derived from measurements, the mean absolute error was 0.33 eV (29% of the mean size) in rev-vdW-DF2, 0.49 (43%) in r²SCAN+rVV10, 0.33 (29%) in optB88-vdW and 0.29 (25%) in RPBE. In rev-vdW-DF2, all of them were too strong. RPBE's error is mostly that of NH₃ and two alkanes, which it binds too weakly or not at all. In rev-vdW-DF2, 7 differences between them of over 0.2 eV (0.61 on average) were 25% off, and 100% had the right sign. So rev-vdW-DF2 missed our pass mark (0.2 eV and 25%, with differences under 50% off and 85% right in sign). Trends between faces are barely tested. No measured case had a halogen, a precursor or a large ligand, or was on Mo or a compound.", "In all 26 whole reactions that were checked against tabulated enthalpies (of metal halides, carbonyls and RuO₄), all four methods put the way from the gaseous precursor to the film too far uphill, by a mean 1.6 to 1.9 eV a molecule (47% to 57% of the mean size). Their spread doesn't show this error, and how it's shared among the steps is unknown.", "That check is of clean faces. Among spectators only two values were checked, water's binding among O on Ru and CO's barrier to burning among O on Rh (with 0.44 of a layer, against the measured 0.5), and the mean absolute error was 0.18 eV (20% of the mean size) in rev-vdW-DF2, 0.33 (37%) in r²SCAN+rVV10, 0.18 (21%) in optB88-vdW and 0.27 (30%) in RPBE. These are too few for a pass.", "A lower arrangement may exist. A fragment that is no step's reactant has seldom had such a start.", "Of 161 random states and tops on covered faces, a search twice as long from another seed found one lower by over 0.1 eV for 29 (18%), by 1.12 eV at most, and only a higher one for 25. It found one for 1 of the 2 that had none.", "In 14 random cases with no spin in the narrower cells, VASP's r²SCAN+rVV10 gave the saddles' heights over their two ends within 0.008 eV of this program's on average (1.0% of their mean size), and 0.04 eV at worst."], "search": "The learned potential PET-MAD relaxed 56 starts, and then 48 changes to the lowest. The starts brought the free molecule down onto the layer or into a hole in it, or took its poses from the clean face, so a lower form may lie behind a barrier. Another learned potential relaxed the lowest again. DFT relaxed 5 of the proposed structures.", "reaction": "Rh(EtCp)(chd)(g) → Rh(EtCp)(chd)*", "its_energy_eV": {"covered": {"rev-vdW-DF2": -2.11, "r²SCAN+rVV10": -2.68, "optB88-vdW": -2.21, "RPBE": 1.0, "range": "3.68 eV, 184% of their mean size (0.57 eV without RPBE)", "signs": "differ, but only by RPBE's"}, "clean": {"rev-vdW-DF2": -1.5, "r²SCAN+rVV10": -1.91, "optB88-vdW": -1.52, "RPBE": 0.54}}, "rise_from_the_clean_face_eV": {"rev-vdW-DF2": -0.61, "r²SCAN+rVV10": -0.76, "optB88-vdW": -0.7, "RPBE": 0.46, "range": "1.22 eV, 193% of their mean size (0.15 eV without RPBE)", "signs": "differ, but only by RPBE's"}, "in_rev-vdW-DF2": {"bonded": "C to 1 Rh (×4)", "bonded_on_the_clean_face": "C to 1 Rh (×4)", "bonds_to_the_slab_Å": {"C10–Rh(s)": [2.39], "C12–Rh(s)": [2.27], "C14–Rh(s)": [2.34], "C16–Rh(s)": [2.29]}, "own_bonds_Å": {"C2–C6": 1.52, "Rh1–C9": 2.28, "C6–C9": 1.49, "Rh1–C10": 2.38, "C9–C10": 1.45, "Rh1–C12": 2.27, "C10–C12": 1.47, "Rh1–C14": 2.21, "C12–C14": 1.47, "Rh1–C16": 2.35, "C9–C16": 1.46, "C14–C16": 1.48, "Rh1–C18": 2.12, "Rh1–C20": 2.12, "C18–C20": 1.43, "Rh1–C22": 2.15, "C20–C22": 1.42, "C22–C24": 1.51, "C24–C27": 1.54, "Rh1–C30": 2.17, "C18–C30": 1.42, "C27–C30": 1.51}, "bader_charge_e": 0.63, "bader_charges_e": {"Rh1": 0.48, "C2": 0.02, "C6": 0.05, "C9": -0.09, "C10": -0.14, "C12": -0.15, "C14": -0.17, "C16": -0.15, "C18": -0.07, "C20": -0.07, "C22": -0.06, "C24": 0.05, "C27": 0.06, "C30": -0.07}, "work_function_eV": {"the_layer_alone": 6.87, "with_it": 4.96}, "wavenumbers_cm-1": "33 34 49 70 83 85 106 112 133 140 154 178 200 219 241 279 325 340 365 374 415 434 500 513 515 556 581 600 727 754 770 794 795 822 825 832 851 868 872 884 916 941 942 952 972 989 995 999 1002 1017 1046 1057 1114 1134 1143 1167 1170 1197 1220 1254 1258 1265 1282 1308 1326 1331 1358 1368 1394 1397 1410 1415 1441 1446 1451 1456 2544 2907 2918 2969 2971 2977 2985 3041 3053 3056 3057 3085 3096 3103 3110 3114 3128", "to_the_nearest_spectators_Å": ["H3–O(l) 2.34", "H11–O(l) 2.38", "H17–O(l) 2.40"], "structure_Å": "Rh1 0.00 0.00 4.09; C2 0.79 -3.60 3.71; H3 1.76 -3.56 3.21; H4 0.87 -3.04 4.65; H5 0.58 -4.65 3.94; C6 -0.33 -3.03 2.84; H7 -1.33 -3.21 3.26; H8 -0.34 -3.65 1.88; C9 -0.21 -1.59 2.47; C10 -1.31 -0.69 2.23; H11 -2.34 -0.90 2.54; C12 -0.78 0.67 2.06; H13 -1.34 1.57 2.28; C14 0.69 0.55 2.06; H15 1.39 1.37 2.20; C16 1.03 -0.88 2.17; H17 2.01 -1.22 2.50; C18 -0.81 0.20 6.03; H19 -1.89 0.10 6.16; C20 -0.23 1.45 5.62; H21 -0.85 2.32 5.42; C22 1.15 1.39 5.26; H23 1.55 2.25 4.72; C24 2.14 0.53 6.00; H25 2.98 0.31 5.32; H26 2.58 1.13 6.83; C27 1.50 -0.77 6.52; H28 2.08 -1.64 6.19; H29 1.51 -0.80 7.63; C30 0.07 -0.91 6.05; H31 -0.39 -1.90 6.17; Rh(s) -1.44 -1.24 -0.09; Rh(s) -0.11 1.07 -0.08; Rh(s) 1.22 -1.26 -0.08; O(l) 3.90 -2.90 2.50; O(l) -4.04 -2.56 2.54; O(l) 3.83 0.33 2.53"}, "run_times": ["a search for a fragment's layers with the learned potential PET-MAD (162 atoms): 3,281 s on 16 vCPUs (AMD EPYC).", "anneals by molecular dynamics, and relaxations with a learned potential, and not DFT (124 atoms): 139 s on one shared H100.", "relaxations with a learned potential, and not DFT, 2 runs (124 to 155 atoms): 2 s each on one shared H100.", "rev-vdW-DF2 relaxation of a slab in our DFT code, 9 runs (124 to 155 atoms): 182 to 3,571 s each on 16 vCPUs (AMD EPYC, Intel Xeon).", "rev-vdW-DF2 single point on a slab in our DFT code, with a search for lower electronic states, 3 runs (124 atoms): 228 to 2,929 s each on 16 vCPUs (Intel Xeon).", "a search for a fragment's poses with the learned potential PET-MAD (131 atoms): 1,600 s on 16 vCPUs (AMD EPYC).", "a search for a fragment's poses among spectators with the learned potential PET-MAD (155 atoms): 1,085 s on 16 vCPUs (Intel Xeon).", "r²SCAN+rVV10 single point on a slab in our DFT code, with a search for lower electronic states, 2 runs (124 to 155 atoms): 824 to 826 s each on 16 vCPUs (Intel Xeon).", "optB88-vdW single point on a slab in our DFT code, with a search for lower electronic states, 2 runs (124 to 155 atoms): 129 to 193 s each on 16 vCPUs (AMD EPYC).", "RPBE single point on a slab in our DFT code, with a search for lower electronic states, 2 runs (124 to 155 atoms): 111 to 138 s each on 16 vCPUs (AMD EPYC, Intel Xeon).", "a run of our DFT code that needed more memory (155 atoms): 832 s on 16 vCPUs (Intel Xeon).", "rev-vdW-DF2 single point on a slab in our DFT code, with a search for lower electronic states (155 atoms): 589 s on 32 vCPUs (AMD EPYC).", "rev-vdW-DF2 force constants of an adsorbate by finite differences in our DFT code, 6 runs (155 atoms): 1,138 to 3,111 s each on 16 vCPUs (AMD EPYC, Intel Xeon)."]}